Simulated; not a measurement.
{"formula": "Sr3SnBr4F4", "space_group": "P4mm", "property": "Mössbauer parameters", "of": {"nucleus": "119Sn"}, "method": {"name": "r²SCAN", "program": "dft", "known_error": "In our tests its isomer shifts missed 27 measured ones by 0.12 mm/s on average, and its splittings were typically a quarter off, and too large for tin(II)."}, "notes": ["The parameters are for atoms at rest. Velocities are for the γ ray of 23.87 keV. The splitting has the sign of eQVzz, for the excited level's tabulated quadrupole moment Q of −132 mb (Stone, IAEA, INDC(NDS)-0833, 2021).", "The isomer shift is against CaSnO₃ or SnO₂, from the density at the nucleus by a straight line that is fitted to the measured shifts of 27 sites. How well it ranks similar crystals hasn't been tested.", "Spin–orbit coupling is left out, which can move the gradients at and beside Sn. In our tests it moved some heavy elements' by next to nothing, and Bi's in Bi₂Se₃ by over half.", "The remaining notes are on the crystal's structure and ground state.", "The gap of a halide in r²SCAN is typically 25 to 35% too narrow, by our tests."], "structure": {"cell": {"a": 4.177, "c": 15.086}, "sites": [["Sr", "1a", 0, 0, 0], ["Sr", "1a", 0, 0, 0.5011], ["Sr", "1b", 0.5, 0.5, 0.6837], ["Sn", "1b", 0.5, 0.5, 0.1842], ["Br", "1a", 0, 0, 0.2633], ["Br", "1a", 0, 0, 0.7677], ["Br", "1b", 0.5, 0.5, 0.4186], ["Br", "1b", 0.5, 0.5, 0.9178], ["F", "2c", 0.5, 0, 0.0912], ["F", "2c", 0.5, 0, 0.593]], "relaxed_in": "r²SCAN", "starting_structure": "a calculated one, made by putting other elements into a structure from the Materials Project or the Crystallography Open Database and relaxing it with the learned potential PET-OMat"}, "values": {"sites": {"Sn": {"isomer_shift_mm_per_s": 4.43, "quadrupole_splitting_mm_per_s": -0.29, "Vzz_1e21_V_per_m2": 3.54, "asymmetry": 0, "Vzz_axis": "along c"}}}, "ground_state": {"method": "r²SCAN", "program": "dft", "energy_above_hull_meV_per_atom": 28, "magnetic_order": "none"}, "notes_on_the_results": {"notes": ["By Löwdin's projections, Sn's valence shell holds 1.91 s and 1.11 p electrons, of which the p orbital along the axis of Vzz holds 0.34 electrons, and the two across it 0.39 each on average. These counts move charge from anions to cations, so they compare only between sites with like neighbours, and to about 0.03 electron. In our tests an imbalance of under 0.2 electron followed the gradient poorly. In a few test crystals an s electron was worth about +3.6 mm/s of shift, and a p electron −0.4."]}, "run_times": {"this_property": ["r²SCAN single point with electric field gradients (12 atoms, 243 k-points): 24 s on 4 vCPUs (Intel Xeon).", "r²SCAN single point (12 atoms, 243 k-points): 36 s on 4 vCPUs (Intel Xeon).", "Together these used 4.0 vCPU-minutes."]}}